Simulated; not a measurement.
{"formula": "RbEuHgSe3", "space_group": "Cmcm", "property": "relaxed structure and formation energy", "method": {"name": "r²SCAN+rVV10", "program": "our DFT code"}, "notes": ["A learned potential took the relaxation's first steps, and DFT finished it. No distortion of lower symmetry was looked for, except any that an order of spins or orbitals brings, so the crystal may be unstable against one.", "The values with spin–orbit coupling rest on a further run, with no atom moved and the spins started along c. All the others leave it out. In our tests on six compounds, our DFT code and VASP differed by 0.01 eV per atom on average in the coupling's effect on the formation energy.", "The hull is built from a list of measured and predicted phases of these elements, in the same method. Most of those were relaxed by a learned potential and then loosely by DFT, which in a few left the potential's cell as it was.", "The states at the Fermi level are averaged over about 0.1 eV.", "A label such as Se1 counts that element's sites, in the structure's order.", "Our list of phases has no other structure of this formula, so none was compared.", "r²SCAN puts Eu's filled 4f levels too high, which narrows the gap of a compound of divalent Eu or closes it, and its volume can be 5% too small."], "caution": "Some of these results are doubtful; see the notes after them.", "values": {"formation_energy_eV_per_atom": -1.278, "energy_above_hull_meV_per_atom": 29, "cohesive_energy_eV_per_atom": 3.29, "band_gap_eV": 0.0, "states_at_fermi_level_per_eV_per_atom": 0.49, "unenhanced_sommerfeld_coefficient_mJ_per_K2_per_mol_of_atoms": 1.15, "density_g_per_cm3": 6.2, "volume_Å3_per_atom": 30.15, "magnetic_order": "antiferromagnetic", "kind_of_order_is_decided_in_this_method": false, "net_moment_μB_per_formula_unit": 0.0, "formation_energy_with_spin_orbit_eV_per_atom": -1.295, "band_gap_with_spin_orbit_eV": 0.0, "states_at_fermi_level_with_spin_orbit_per_eV_per_atom": 0.51, "dimensions_of_bonding": 3, "is_polar": false, "nearest_neighbours_Å": {"Hg–Se": 2.6, "Eu–Se": 2.96, "Rb–Se": 3.42}, "neighbours": {"Rb": "8 Se (2 at 3.42, 4 at 3.64 and 2 at 3.75 Å)", "Eu": "6 Se (4 at 2.96 and 2 at 2.98 Å) [EuSe₆ octahedron, angles 87 to 93°]", "Hg": "4 Se (2 at 2.60 and 2 at 2.74 Å) [HgSe₄ tetrahedron, angles 104 to 121°]", "Se1": "2 Hg at 2.74 Å, 2 Eu at 2.98 Å and 2 Rb at 3.42 Å", "Se2": "1 Hg at 2.60 Å, 2 Eu at 2.96 Å and 3 Rb (2 at 3.64 and 1 at 3.75 Å)"}, "shortest_distances_of_other_pairs_Å": {"Eu–Hg": 3.6, "Rb–Hg": 3.8}, "lowest_mixture_of_other_formulas": [{"formula": "Rb2Hg3Se4", "space_group": "Ibam", "share_of_atoms": 0.5, "formation_energy_eV_per_atom": -0.714, "structure_is_from": "the Materials Project"}, {"formula": "RbEu3Se4", "space_group": "P6_3/mmc", "share_of_atoms": 0.318, "formation_energy_eV_per_atom": -2.127, "structure_is_by_analogy": true}, {"formula": "EuSe2", "space_group": "P2_1", "share_of_atoms": 0.143, "formation_energy_eV_per_atom": -1.651, "structure_is_by_analogy": true}, {"formula": "Rb2Se3", "space_group": "Cmc2_1", "share_of_atoms": 0.04, "formation_energy_eV_per_atom": -0.967, "structure_is_from": "the Materials Project"}], "energy_above_that_mixture_meV_per_atom": 29}, "structure": {"cell": {"a": 4.317, "b": 14.942, "c": 11.216}, "sites": [["Rb", "4c", 0, 0.2551, 0.25], ["Eu", "4a", 0, 0, 0], ["Hg", "4c", 0, 0.5459, 0.25], ["Se", "4c", 0, 0.9326, 0.25], ["Se", "8f", 0, 0.3689, 0.5477]], "relaxed_in": "r²SCAN+rVV10", "before_relaxation": {"source": "a calculated one from the Alexandria database", "space_group": "Cmcm", "cell": {"a": 4.394, "b": 15.454, "c": 11.428}, "sites": [["Rb", "4c", 0, 0.2546, 0.25], ["Eu", "4a", 0, 0, 0], ["Hg", "4c", 0, 0.5425, 0.25], ["Se", "4c", 0, 0.9329, 0.25], ["Se", "8f", 0, 0.3726, 0.55]]}}, "notes_on_the_results": {"notes": ["Through its 6 Se, Eu shares edges with 2 Eu and 4 Hg, and corners with 2 Eu (Eu–Se–Eu 140°). Through its 4 Se, Hg shares edges with 4 Eu, and corners with 2 Hg (Hg–Se–Hg 104°). That count leaves out Rb.", "The formation energy is relative to bcc Rb, distorted bcc Eu (antiferromagnetic in r²SCAN+rVV10), solid Hg and trigonal Se.", "The magnetic order is undecided, since the lowest states are too close to rank with confidence.", "r²SCAN+rVV10 can choose the wrong magnetic order in a metal."], "on_the_method": {"known_error": "On compounds with a large volume per atom in our tests, it missed measured formation enthalpies by 0.06 eV per atom and volumes by 1.7% on average. Its competing phases and elements may have used any of our builds. Put on one zero, their energies agreed within 0.13 meV per atom in nine of ten, but about one magnetic run in fifty ended in another state."}}, "run_times": {"relaxation_and_ground_state": ["The learned potential PET-OMat, first guess at the structure, which DFT may not use (12 atoms): 8 s on 4 vCPUs (AMD EPYC).", "Our DFT code, r²SCAN+rVV10 single point (12 atoms, 24 k-points, spin-polarised): 30 s on 4 vCPUs (Intel Xeon).", "Our DFT code, r²SCAN+rVV10 single point, 16 runs (spin-polarised): from 13 s (12 atoms, 144 k-points, light settings) to 2.3 min (48 atoms, 48 k-points, light settings) on 16 vCPUs, summing to 9.7 min.", "Our DFT code, r²SCAN+rVV10 relaxation (12 atoms, 120 k-points, spin-polarised, 6 steps): 17 s on 16 vCPUs (AMD EPYC).", "Our DFT code, r²SCAN+rVV10 single point with band energies (24 atoms, 144 k-points, bands at 85 k-points, spin-polarised): 3.3 min on 16 vCPUs (Intel Xeon).", "Our DFT code, r²SCAN+rVV10 single point with density of states (24 atoms, 32 k-points, 256-point k-mesh for the density of states, spin-polarised): 73 s on 16 vCPUs (Intel Xeon).", "Our DFT code, r²SCAN+rVV10+SOC single point with density of states (24 atoms, 32 k-points, 256-point k-mesh for the density of states): 4.4 min on 16 vCPUs (Intel Xeon).", "Together these used 5.1 vCPU-hours."]}}